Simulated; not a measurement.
{"what": "The least recoil energy that knocks SiF off a surface, as in sputtering and in the ion step of plasma atomic layer etching", "surface": "Si(111), with one H on each top Si atom, then modified (H replaced by F: 1 in the cell, or 0.9 per nm²)", "kick": "It's given to the group SiF, led by its Si, along the outward normal. All its atoms get the same velocity, whereas a real collision usually hits one. Of a recoil of the Si alone, only 60% would be the motion of the group as a whole, so its threshold could be quite different.", "series": "Other records change the material, its ending, the modifier, its coverage, the kicked atoms or the angle.", "method": "Born–Oppenheimer molecular dynamics in plane-wave PAW DFT, with r²SCAN in VASP, a cutoff of 400 eV and no dipole correction. It has a shifted 2×2 mesh, Gaussian smearing of 0.08 eV, whose free energy it follows, and the PAW files F, H and Si.", "search": "The kicked atoms are given one common velocity, and the rest start still, at 0 K. Velocity Verlet moves them on VASP's forces, with no thermostat and a time step that keeps each move under about 0.1 Å. As bonds stretch, the electrons are solved again from spin-polarised starts, and a lower state is taken. A trial near the threshold then goes back to about where that state became the lower. The energy that it still gains is added to the outward motion of the kicked atoms and their ligands. A trial ends once the leading atom has turned back, or has come clear, with whatever it carries, by 2.5 Å more than the covalent radii's sum and at least 4 Å, or by 0.8 Å less once it's over the whole slab and pulled by under 0.2 eV/Å. One that does neither in 1.6 ps or 700 steps, or that nears the slab's next image, counts as not leaving. One that is clear counts as leaving if it has energy to spare. That is its kinetic energy along the normal, less the binding that remains and the numerical drift of the total energy, of which a hot molecule, or one with atoms that weren't kicked, is charged only its rise's share. The binding comes from the slab and the fragment calculated apart, each neutral and as it stands. Kicks are tried until one that takes it off and one that doesn't lie within 6%. That assumes that a stronger kick never does less, which can fail where the atom runs into others or can take them with it. Where that seemed likely, a weaker kick was tried too.", "limits": "This is one site and one direction, and counts only the first flight. What leaves is taken to be neutral, and the electrons stay in their lowest state that was found. Their total spin is free to change, which a real flight may be too quick for, and would then cost more. There are no vibrations, which would spread the threshold, and no spin–orbit coupling, which would lower it for a heavy open-shell atom. It isn't the ion energy at which sputtering begins, since an ion passes on only part of its energy, and that has to be turned outwards.", "check_against_measurements": "Three thresholds in r²SCAN were checked against electron-beam damage. A threshold's largest part is the energy to free an atom, which was checked by 24 elements' cohesive energies, without zero-point or spin–orbit terms. In r²SCAN those are a mean of 0.36 eV (6%) off, and the differences between elements 0.51 eV (25%), of which 94% have the right sign. The three thresholds meet the marks that were set beforehand, but those differences miss theirs, of 20%, so a comparison between elemental solids is rough. Si's own cohesive energy is 4.67 eV, 0.2% over its sublimation enthalpy at 298 K (CODATA, 1989). Its bonds to other elements weren't checked.", "slab": "FH₁₇Si₅₄, over 115 Å². The slab was cut from the bulk crystal, with 3 bilayers and an H-capped back. The lowest bilayer and its H are held. The modified layer is the lowest, in r²SCAN+rVV10 in our DFT code, of those that learned potentials proposed after 4,498 trial structures. A plasma leaves a layer that is less ordered, and often thicker. Its lattice is r²SCAN+rVV10's, from our DFT code. Its free atoms were relaxed in r²SCAN in VASP, to a largest force of 0.02 eV/Å.", "threshold_in_r²SCAN": {"eV": 7.7, "between_eV": [7.696, 8.119], "found": "where the spare energy vanishes, by interpolation", "the_Si_leaves_just_above_it_as": "SiF", "ratio_to_the_frozen_removal_energy": 1.22}, "the_kicked_atoms": {"about": "In r²SCAN, before the kick. Bonds are judged by distance, up to 1.25 times the covalent radii's sum, but none is counted between a compound's cations, and only one for an H on a non-metal. Bader's charges scatter by about 0.1 e between like atoms, and divide a bond between the host's own atoms unreliably.", "kicked_mass_Da": 47.1, "depth_of_the_Si_under_the_highest_atom_Å": 1.63, "bonds_to_the_rest_Å": {"Si–Si": [2.35, 2.35, 2.35]}, "bonds_within_the_group_Å": {"Si–F": [1.63]}, "Bader_charges_e": {"the_kicked_Si": 0.65, "the_whole_group": -0.21, "mean_of_the_atoms_that_hold_it": {"Si": 0.02}}, "the_slab's_gap_on_these_k_points_eV": 1.45}, "frozen_removal_energy": {"about": "The energy to take the kicked atoms far away with every atom frozen, theirs and the slab's, as single points on the r²SCAN structure. The slab and the free atoms are each neutral, and each the lowest that a few starting spins led to. The other methods start from r²SCAN's electronic states, and only rVV10 has long-range dispersion. Nothing relaxes, so it's more than a desorption energy.", "eV": {"r²SCAN": 6.29, "r²SCAN+rVV10": 6.46, "PBEsol": 6.1, "RPBE": 5.39, "HSE06": 6.41}, "the_methods": "agree that it costs energy", "spread_eV": 1.08, "spread_%_of_r²SCAN's": 17.2, "moments_in_r²SCAN_μB": {"free SiF": 1, "the slab that is left": 0.0}, "note": "A level of the slab's is partly filled, by the smearing or at only some k-points, so its moment isn't an isolated vacancy's."}, "trials_in_r²SCAN": [{"kick_eV": 7.696, "outcome": "SiF comes clear, but would fall back", "after_fs": 154, "steps_calculated": 125, "highest_rise_of_the_group's_centre_Å": 3.41, "kinetic_energy_along_the_normal_eV": 0.15, "binding_that_remains_eV": 0.14, "spare_eV": 0.0, "gained_by_changes_of_spin_state_eV": 0.03, "drift_of_the_total_energy_%_of_the_kick": 0.6}, {"kick_eV": 8.119, "outcome": "SiF leaves", "after_fs": 127, "steps_calculated": 103, "highest_rise_of_the_group's_centre_Å": 3.63, "kinetic_energy_along_the_normal_eV": 0.66, "binding_that_remains_eV": 0.15, "spare_eV": 0.44, "gained_by_changes_of_spin_state_eV": 0.01, "drift_of_the_total_energy_%_of_the_kick": 0.7}, {"kick_eV": 9.1, "outcome": "SiF leaves", "after_fs": 94, "steps_calculated": 63, "highest_rise_of_the_group's_centre_Å": 3.55, "kinetic_energy_along_the_normal_eV": 1.79, "binding_that_remains_eV": 0.2, "spare_eV": 1.52, "gained_by_changes_of_spin_state_eV": 0.08, "drift_of_the_total_energy_%_of_the_kick": 0.8}], "the_slowest_flight_that_left": {"about": "In r²SCAN, after the kick of 8.119 eV. The rise, the kinetic energy and the pull are along the normal, for the centre of mass of the kicked atoms with any ligands that hung on them, less any that have broken away. Their moment is that within the PAW spheres, which hold only part of it.", "columns": ["fs", "rise_Å", "kinetic_energy_eV", "the_cell's_potential_energy_eV", "pull_back_eV_per_Å", "moment_μB"], "rows": [[10.3, 0.58, 6.93, 1.17, 3.87, 0.0], [19.3, 1.02, 4.92, 2.95, 4.91, 0.0], [32.8, 1.54, 2.72, 4.87, 2.55, 0.2], [49.3, 2.04, 1.87, 5.61, 1.14, 0.1], [68.8, 2.53, 1.29, 6.26, 1.17, 0.15], [92.8, 3.03, 0.87, 7.07, 0.57, 0.22], [119.8, 3.51, 0.69, 6.81, 0.24, 0.29]], "hardest_pull_eV_per_Å": 4.91, "at_a_rise_of_Å": 1.02, "as_SiF_comes_clear": {"angle_from_the_normal_deg": 1, "kinetic_energy_of_its_sideways_motion_eV": 0.0, "kinetic_energy_of_its_rotation_and_vibration_eV": 0.06, "kinetic_energy_of_the_slab_eV": 0.87, "largest_move_of_an_atom_of_the_slab_Å": 0.34}}, "tests_of_the_method": {"The frozen removal energy in r²SCAN on a Γ-centred 3×3 mesh": {"eV": 6.28, "difference_eV": 0.0, "difference_%": 0.0}}, "structure": {"about": "In Å, with atoms counted from 0.", "cell": [[11.531, 0.0, 0.0], [-5.766, 9.986, 0.0], [0.0, 0.0, 24.1]], "symbols": ["Si", "Si", "Si", "Si", "Si", "Si", "Si", "Si", "Si", "Si", "Si", "Si", "Si", "Si", "Si", "Si", "Si", "Si", "H", "H", "H", "H", "H", "H", "H", "H", "H", "Si", "Si", "Si", "Si", "Si", "Si", "Si", "Si", "Si", "Si", "Si", "Si", "Si", "Si", "Si", "Si", "Si", "Si", "Si", "Si", "Si", "Si", "Si", "Si", "Si", "Si", "Si", "Si", "Si", "Si", "Si", "Si", "Si", "Si", "Si", "Si", "H", "H", "H", "H", "H", "H", "H", "F", "H"], "positions": [[1.922, 7.767, 3.496], [5.766, 1.11, 3.496], [3.844, 4.438, 3.496], [5.766, 7.767, 3.496], [9.609, 1.11, 3.496], [7.687, 4.438, 3.496], [-1.922, 7.767, 3.496], [1.922, 1.11, 3.496], [0.0, 4.438, 3.496], [0.0, 6.658, 4.28], [3.844, 0.0, 4.28], [1.922, 3.329, 4.28], [3.844, 6.658, 4.28], [7.687, 0.0, 4.28], [5.766, 3.329, 4.28], [-3.844, 6.658, 4.28], [0.0, 0.0, 4.28], [-1.922, 3.329, 4.28], [1.922, 7.767, 2.0], [5.766, 1.11, 2.0], [3.844, 4.438, 2.0], [5.766, 7.767, 2.0], [9.609, 1.11, 2.0], [7.687, 4.438, 2.0], [-1.922, 7.767, 2.0], [1.922, 1.11, 2.0], [0.0, 4.438, 2.0], [3.841, 6.658, 6.628], [7.685, 0.002, 6.629], [5.765, 3.329, 6.629], [-3.843, 6.658, 6.628], [-5.767, 9.99, 6.628], [-1.923, 3.33, 6.629], [-0.001, 6.659, 6.629], [3.844, 0.002, 6.629], [1.921, 3.33, 6.629], [1.921, 5.549, 7.416], [-0.001, 8.878, 7.417], [3.843, 2.221, 7.418], [5.765, 5.55, 7.411], [3.844, 8.877, 7.411], [7.687, 2.221, 7.418], [-1.922, 5.549, 7.416], [-3.845, 8.877, 7.411], [0.0, 2.221, 7.416], [5.764, 5.542, 9.765], [3.835, 8.883, 9.764], [7.686, 2.221, 9.77], [-1.923, 5.55, 9.768], [-3.838, 8.883, 9.764], [-0.001, 2.222, 9.768], [1.921, 5.55, 9.768], [-0.001, 8.879, 9.769], [3.842, 2.221, 9.77], [3.841, 4.439, 10.533], [1.919, 7.768, 10.532], [5.765, 1.111, 10.532], [7.689, 4.44, 10.533], [5.765, 7.769, 10.498], [9.608, 1.114, 10.532], [-0.001, 4.44, 10.53], [-1.921, 7.768, 10.532], [1.921, 1.114, 10.532], [3.843, 4.438, 12.025], [5.765, 1.112, 12.025], [7.686, 4.439, 12.025], [9.607, 1.112, 12.025], [-0.001, 4.44, 12.024], [-1.921, 7.77, 12.025], [1.923, 1.113, 12.025], [5.765, 7.768, 12.124], [1.919, 7.77, 12.025]], "held_atoms": [0, 1, 2, 3, 4, 5, 6, 7, 8, 9, 10, 11, 12, 13, 14, 15, 16, 17, 18, 19, 20, 21, 22, 23, 24, 25, 26], "kicked_atoms": [58, 70], "direction_of_the_kick": [0, 0, 1], "moves_of_over_0.2_Å_by_the_end_of_the_trial_at_8.119_eV": {"Si 39": [0.0, 0.04, 0.2], "Si 43": [-0.03, -0.02, 0.2], "Si 45": [-0.04, 0.2, 0.27], "Si 46": [0.15, -0.09, 0.23], "Si 49": [-0.19, -0.07, 0.27], "Si 58": [-0.12, 0.07, 3.64], "F 70": [0.08, -0.06, 3.61]}}, "run_times": ["r²SCAN relaxation in VASP (72 atoms): 227 s on 32 vCPUs (AMD EPYC).", "single point in VASP (r²SCAN), 7 runs (70 to 72 atoms): 59 to 444 s each on 32 vCPUs (AMD EPYC, Intel Xeon).", "single points of a free atom or molecule in VASP, in several spin states (r²SCAN), 4 runs (2 atoms): 40 to 49 s each on 16 vCPUs (AMD EPYC, Intel Xeon).", "a leg of a r²SCAN trajectory in VASP, 6 runs (72 atoms): 1,009 to 4,574 s each on 32 vCPUs (AMD EPYC, Intel Xeon).", "single points in VASP (r²SCAN, r²SCAN+rVV10, PBEsol, RPBE), 2 runs (70 to 72 atoms): 201 to 230 s each on 32 vCPUs (AMD EPYC).", "single points of a free atom or molecule in VASP, in several spin states (r²SCAN, r²SCAN+rVV10, PBEsol, RPBE) (2 atoms): 88 s on 16 vCPUs (AMD EPYC).", "r²SCAN single point in VASP, with Bader's charges by critic2 (72 atoms): 163 s on 32 vCPUs (Intel Xeon).", "single points in VASP (r²SCAN, HSE06), 2 runs (70 to 72 atoms): 538 to 733 s each on 32 vCPUs (AMD EPYC).", "single points of a free atom or molecule in VASP, in several spin states (r²SCAN, HSE06) (2 atoms): 77 s on 16 vCPUs (AMD EPYC)."]}